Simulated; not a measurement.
{"formula": "NiIrGe2", "space_group": "Pmc2_1", "property": "orbital make-up of the electronic states", "method": {"name": "r²SCAN, with Löwdin's projections of the states", "program": "our DFT code", "known_error": "In our tests on 61 crystals, our DFT code and VASP agreed within 0.05 eV on a centre and 1 point on a share nine times in ten, but another choice of orbitals often changes a share by 10 to 60% of itself, and typically moves a centre by 0.1 eV, or by 0.3 for an early metal's d and 0.7 for a metal's p."}, "notes": ["Our DFT code projects the states on free atoms' orbitals, made orthogonal by Löwdin's method, and our own script averages over energy, so counts and shares are approximate.", "A shell's centre is the mean energy of the middle 80% of its filled states, over all its element's atoms, and its marks are the means around their 10% and 90% points. Its count includes its share of the bonds, so a formally empty shell has one too.", "Energies are from the Fermi level, and states are counted down to −12 eV, or −17 for Ge 4s and Ge 4p. A shell may have gaps between its marks, so its centre is a mean and needn't be a level. Weight in a distant band can pull a mark far out, and the centre too.", "Densities of states are of both spins, and are converged to about 5%, except beside narrow peaks and in dips. Those at the Fermi level are averaged over about 0.1 eV, so beside a steep edge they take in its tail.", "The rest of the states lies in shells that aren't named, such as most elements' outer s, or in no orbital, as between the atoms. Most metals' empty p shells aren't projected on, so their neighbours' counts and shares take in part of that weight.", "These states are calculated without spin–orbit coupling, which would split Ir 5d."], "caution": "The crystal's structure or ground state is in some doubt; see the notes after the results.", "values": {"filled_shells": {"Ni 3d": {"electrons_per_atom": 8.9, "centre_eV": -2.32, "lower_mark_eV": -3.9, "upper_mark_eV": -1.2}, "Ir 5d": {"electrons_per_atom": 8.1, "centre_eV": -3.26, "lower_mark_eV": -6.3, "upper_mark_eV": -1.1}, "Ge 4s": {"electrons_per_atom": 1.5, "centre_eV": -9.24, "lower_mark_eV": -11.7, "upper_mark_eV": -3.8}, "Ge 4p": {"electrons_per_atom": 2.8, "centre_eV": -4.18, "lower_mark_eV": -8.2, "upper_mark_eV": -1.2}}, "states_at_the_fermi_level_per_eV_per_atom": 0.29, "mean_states_per_eV_per_atom_in_ranges_from_the_fermi_level": {"−1.5 to 0 eV": 0.68, "−0.3 to 0 eV": 0.27, "0 to 0.3 eV": 0.32, "0 to 1.5 eV": 0.29}, "shares_at_the_fermi_level_percent": {"Ir 5d": 31, "Ge 4p": 30, "Ni 3d": 27, "Ge 4s": 6, "the rest": 6}, "states_at_the_fermi_level_per_eV_per_atom_of_its_element": {"Ni 3d": 0.31, "Ir 5d": 0.35, "Ge 4s": 0.037, "Ge 4p": 0.17}}, "structure": {"cell": {"a": 3.524, "b": 6.025, "c": 5.456}, "sites": [["Ni", "2a", 0, 0.0524, 0], ["Ir", "2b", 0.5, 0.4447, 0.0047], ["Ge", "2a", 0, 0.3217, 0.314], ["Ge", "2b", 0.5, 0.1581, 0.6904]], "relaxed_in": "r²SCAN", "starting_structure": "a calculated one from the Open Quantum Materials Database"}, "ground_state": {"method": "r²SCAN", "program": "our DFT code", "energy_above_hull_meV_per_atom": 27, "magnetic_order": "none"}, "notes_on_the_results": {"notes": ["Within 1.5 eV of the Fermi level the density of states, per eV and atom and averaged over about 0.1 eV, is highest (1.59) at the lower end of that range. Within 1.5 eV of the Fermi level it is lowest (0.25) at +0.55 eV.", "The remaining notes are on the crystal's structure and ground state.", "The crystal lies 27 meV per atom above another structure of this formula, one from OQMD in space group Pmn2_1."]}, "run_times": {"this_property": ["Our DFT code, r²SCAN single point with density of states (8 atoms, 420 k-points, 2,508-point k-mesh for the density of states): 26 s on 16 vCPUs (AMD EPYC)."]}}